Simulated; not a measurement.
{"formula": "CrN", "space_group": "Fm-3m", "property": "the elastic constants, and the bulk, shear and Young's moduli, in HSE06+D3", "method": {"name": "small strains in HSE06, starting from the crystal as relaxed in HSE06+D3", "program": "dft", "run_in": "HSE06+D3", "as_run": ["The DFT code strained the relaxed crystal in HSE06+D3. Its stresses aren't corrected for its coarse k-mesh, since r²SCAN may not hold this insulator's state."], "in_general": "The crystal is relaxed in HSE06, with D3 dispersion if its ground state is in HSE06+D3 or has layers, chains or molecules, and strained slightly along each independent direction, in its magnetic order. Each cell's atoms are relaxed on a coarse k-mesh, and r²SCAN's change of stress on a fine one corrects for that, except in magnetic, correlated or nearly gapless insulators. The moduli are Hill's means at 0 K. The DFT code relaxes the crystal and each strained cell's atoms, and gives the stresses. Our own scripts combine them and fit the constants."}, "notes": ["The DFT code strained the relaxed crystal in HSE06+D3. Its stresses aren't corrected for its coarse k-mesh, since r²SCAN may not hold this insulator's state."], "structure": {"cell": {"a": 4.107}, "sites": [["Cr", "4a", 0, 0, 0], ["N", "4b", 0.5, 0.5, 0.5]], "relaxed_in": "HSE06+D3", "starting_structure": "a measured one from the Crystallography Open Database"}, "values": {"bulk_modulus_in_HSE06+D3_in_GPa": 291, "shear_modulus_in_HSE06+D3_in_GPa": 221, "Young's_modulus_in_HSE06+D3_in_GPa": 530}, "notes_on_the_results": {"notes": ["Elastic constants in GPa (atoms relaxed under strains of about 1%, averaged over magnetic domains): C₁₁ = 691, C₁₂ = 91.2, C₄₄ = 180.", "A polycrystal, by Hill's mean: bulk modulus 291 GPa, shear modulus 221 GPa, Young's modulus 530 GPa, Poisson's ratio 0.20."]}, "run_times": {"this_calculation": ["HSE06+D3 relaxation in a fixed cell for the elastic constants, 7 runs (8 atoms, 108 k-points, spin-polarised): from 87 s (3 steps) to 4.2 min (4 steps) on 16 vCPUs (Intel Xeon), summing to 17 min."]}}